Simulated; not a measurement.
{"formula": "MgNiIrAl", "space_group": "F-43m", "property": "relaxed structure and formation energy", "method": {"name": "r²SCAN", "program": "our DFT code", "known_error": "On magnetic metals in our tests, it missed measured formation enthalpies by 0.08 eV per atom and volumes by 2% on average. Its competing phases and elements may have used any of our builds. Put on one zero, their energies agreed within 0.13 meV per atom in nine of ten, but about one magnetic run in fifty ended in another state."}, "notes": ["A learned potential took the relaxation's first steps, and DFT finished it. No distortion of lower symmetry was looked for, except any that an order of spins or orbitals brings, so the crystal may be unstable against one.", "The values with spin–orbit coupling rest on a further run, with no atom moved and the spins started along c. All the others leave it out. In our tests on six compounds, our DFT code and VASP differed by 0.01 eV per atom on average in the coupling's effect on the formation energy.", "The hull is built from a list of measured and predicted phases of these elements, in the same method. Most of those were relaxed by a learned potential and then loosely by DFT, which in a few left the potential's cell as it was.", "In our tests the cohesive energies of 22 transition metals missed by 0.4 eV per atom on average, and a compound carries its elements' errors in proportion.", "The states at the Fermi level are averaged over about 0.1 eV.", "The formation energy is relative to hcp Mg, ferromagnetic fcc Ni, fcc Ir and fcc Al.", "Our list of phases has no other structure of this formula, so none was compared."], "caution": "Some of these results are doubtful; see the notes after them.", "values": {"formation_energy_eV_per_atom": -0.604, "energy_above_hull_meV_per_atom": 21, "cohesive_energy_eV_per_atom": 4.87, "band_gap_eV": 0.0, "states_at_fermi_level_per_eV_per_atom": 0.37, "unenhanced_sommerfeld_coefficient_mJ_per_K2_per_mol_of_atoms": 0.88, "density_g_per_cm3": 9.41, "volume_Å3_per_atom": 13.33, "magnetic_order": "antiferromagnetic", "kind_of_order_is_decided_in_this_method": false, "net_moment_μB_per_formula_unit": 0.0, "formation_energy_with_spin_orbit_eV_per_atom": -0.589, "band_gap_with_spin_orbit_eV": 0.0, "states_at_fermi_level_with_spin_orbit_per_eV_per_atom": 0.38, "dimensions_of_bonding": 3, "is_polar": false, "nearest_neighbours_Å": {"Mg–Ir": 2.59, "Mg–Ni": 2.59, "Ni–Al": 2.59}, "neighbours": {"Mg": "4 Ni at 2.59 Å, 4 Ir at 2.59 Å and 6 Al at 2.99 Å", "Ni": "4 Mg at 2.59 Å, 4 Al at 2.59 Å and 6 Ir at 2.99 Å", "Ir": "4 Mg at 2.59 Å, 4 Al at 2.59 Å and 6 Ni at 2.99 Å", "Al": "4 Ni at 2.59 Å, 4 Ir at 2.59 Å and 6 Mg at 2.99 Å"}, "lowest_mixture_of_other_formulas": [{"formula": "MgIr6Al5", "space_group": "Immm", "share_of_atoms": 0.417, "formation_energy_eV_per_atom": -0.994, "structure_is_from": "Alexandria"}, {"formula": "Mg2Ni3Al", "space_group": "P6_3/mmc", "share_of_atoms": 0.333, "formation_energy_eV_per_atom": -0.345, "structure_is_from": "OQMD"}, {"formula": "MgNi2", "space_group": "P6_3/mmc", "share_of_atoms": 0.125, "formation_energy_eV_per_atom": -0.167, "structure_is_from": "the Materials Project"}, {"formula": "Mg3Ir2Al", "space_group": "Fd-3m", "share_of_atoms": 0.125, "formation_energy_eV_per_atom": -0.598, "structure_is_by_analogy": true}], "energy_above_that_mixture_meV_per_atom": 21}, "structure": {"cell": {"a": 5.975}, "sites": [["Mg", "4a", 0, 0, 0], ["Ni", "4c", 0.25, 0.25, 0.25], ["Ir", "4d", 0.75, 0.75, 0.75], ["Al", "4b", 0.5, 0.5, 0.5]], "relaxed_in": "r²SCAN", "before_relaxation": {"source": "a calculated one from the Alexandria database", "space_group": "F-43m", "cell": {"a": 6.027}, "sites": [["Mg", "4a", 0, 0, 0], ["Ni", "4c", 0.25, 0.25, 0.25], ["Ir", "4d", 0.75, 0.75, 0.75], ["Al", "4b", 0.5, 0.5, 0.5]]}}, "notes_on_the_results": {"notes": ["The magnetic order is undecided, since the lowest states are too close to rank with confidence. Only some starts reach its moments, and DFT often gives such a metal moments that the real one lacks, so this one's may not be real.", "In its magnetic order, a distortion strains the crystal by up to 0.3%, which is averaged out in the structure that is given."]}, "run_times": {"relaxation_and_ground_state": ["The learned potential PET-OMat, first guess at the structure, which DFT may not use (4 atoms): 11 s on 4 vCPUs (AMD EPYC).", "Our DFT code, r²SCAN single point, 9 runs: from 6 s (4 atoms, 9×9×9 k-mesh, light settings) to 27 s (8 atoms, 432 k-points, spin-polarised, light settings) on 4 vCPUs (AMD EPYC), summing to 91 s.", "Our DFT code, r²SCAN single point (8 atoms, 2,048 k-points, spin-polarised): 17 s on 16 vCPUs (AMD EPYC).", "Our DFT code, r²SCAN relaxation, 3 runs (4 atoms, 4 steps): from 8 s (9×9×9 k-mesh) to 18 s (16×16×16 k-mesh) on 4 vCPUs (AMD EPYC), summing to 34 s.", "Our DFT code, r²SCAN relaxation (8 atoms, 2,048 k-points, spin-polarised, 4 steps): 37 s on 16 vCPUs (AMD EPYC).", "Our DFT code, r²SCAN single point with band energies (8 atoms, 2,048 k-points, bands at 207 k-points, spin-polarised): 25 s on 16 vCPUs (AMD EPYC).", "Our DFT code, r²SCAN single point with density of states (8 atoms, 245 k-points, 1,960-point k-mesh for the density of states, spin-polarised): 12 s on 16 vCPUs (AMD EPYC).", "Our DFT code, r²SCAN+SOC single point with density of states (8 atoms, 245 k-points, 1,960-point k-mesh for the density of states): 22 s on 16 vCPUs (AMD EPYC).", "Together these used 39 vCPU-minutes."]}}